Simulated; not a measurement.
{"formula": "Cs2Pt(CN)4Cl2", "space_group": "C2/c", "property": "electric field gradients and quadrupole couplings", "method": {"name": "r²SCAN", "program": "dft", "known_error": "In our tests on 74 crystals, 83 quadrupole couplings of various elements lay typically 10% from the measured ones, and within 25% four times in five, though small ones can be far off."}, "notes": ["The gradients are for atoms at rest. Vzz is the tensor's principal value of largest size. A coupling is the size of eQVzz/h, for the isotope's tabulated quadrupole moment Q (Stone, IAEA, INDC(NDS)-0833, 2021). A site's number counts its element's sites in the structure's order.", "Spin–orbit coupling is left out, which can move the gradients at and beside Pt. In our tests it moved some heavy elements' by next to nothing, and Bi's in Bi₂Se₃ by over half.", "The remaining notes are on the crystal's structure and ground state.", "In our tests on compounds of Rh, Ir, Pd, Pt or Au with oxygen or a halogen, the gap in r²SCAN was typically 30 to 50% narrower than HSE06's, which may itself be too wide."], "caution": "Some of these results are doubtful; see the notes after them.", "values": {"sites": {"Cs": {"Vzz_1e21_V_per_m2": 5.13, "asymmetry": 0.95, "isotope": "133Cs", "quadrupole_coupling_size_MHz": 0.426, "highest_NQR_line_MHz": 0.082}, "Pt": {"Vzz_1e21_V_per_m2": null}, "C1": {"Vzz_1e21_V_per_m2": -4.5, "asymmetry": 0.03}, "C2": {"Vzz_1e21_V_per_m2": -4.57, "asymmetry": 0.03}, "N1": {"Vzz_1e21_V_per_m2": -8.08, "asymmetry": 0.05, "isotope": "14N", "quadrupole_coupling_size_MHz": 3.99, "highest_NQR_line_MHz": 3.04}, "N2": {"Vzz_1e21_V_per_m2": -8.08, "asymmetry": 0.05, "isotope": "14N", "quadrupole_coupling_size_MHz": 3.99, "highest_NQR_line_MHz": 3.05}, "Cl": {"Vzz_1e21_V_per_m2": 31.6, "asymmetry": 0.04, "Vzz_axis": "towards a neighbouring Pt", "isotope": "35Cl", "quadrupole_coupling_size_MHz": 62.4, "highest_NQR_line_MHz": 31.2}}}, "structure": {"cell": {"a": 18.145, "b": 7.351, "c": 12.287, "beta": 132.38}, "sites": [["Cs", "8f", 0.176, 0.4966, 0.04], ["Pt", "4a", 0, 0, 0], ["C", "8f", 0.0627, 0.1794, 0.6645], ["C", "8f", 0.1208, 0.0233, 0.5251], ["N", "8f", 0.1011, 0.2851, 0.7586], ["N", "8f", 0.1918, 0.0437, 0.5437], ["Cl", "8f", 0.0758, 0.244, 0.1688]], "relaxed_in": "r²SCAN", "starting_structure": "a calculated one from the Open Quantum Materials Database"}, "ground_state": {"method": "r²SCAN", "program": "dft", "energy_above_hull_meV_per_atom": 345, "magnetic_order": "none"}, "notes_on_the_results": {"notes": ["In 10²¹ V/m², Vzz comes out as +55.6 (asymmetry 0.03) at Pt. That isn't given as a value, since it's what is left of large parts that cancel, on which our codes have disagreed.", "Among the atoms of Cl, Vzz lies along 2 different directions.", "By Löwdin's projections, Cl's p orbital along the axis of Vzz holds 1.45 electrons, and the two across it 1.93 each on average. These counts move charge from anions to cations, so they compare only between sites with like neighbours, and to about 0.03 electron. In our tests such counts followed large changes of a gradient, but not always those of about 10%.", "Where the asymmetry is near 1, Vzz's sign and axis say little."]}, "run_times": {"this_property": ["r²SCAN single point with electric field gradients (26 atoms, 60 k-points): 12 s on 16 vCPUs (AMD EPYC).", "r²SCAN single point (26 atoms, 60 k-points): 15 s on 16 vCPUs (AMD EPYC).", "Together these used 7.2 vCPU-minutes."]}}